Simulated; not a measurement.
{"property": "migration barrier of a dopant or an impurity", "host": "HfSiO4", "host_structure": "zircon-type", "guest": "Pd", "defect": "interstitial Pd", "charge": 2, "unpaired_electrons": 0, "choice_of_charge": "A rough first look in r²SCAN tried the charges +2, +1 and 0. This one was taken as the lowest of those over part of the gap. It needn't be the stable one at a given Fermi level.", "definition": "The highest point of the lowest path that was found on which the guest can travel without end in at least one direction, counted from the defect's lowest form (a form is a relaxed local minimum), at a fixed charge and spin. As for diffusion in equilibrium, the path needn't pass through that form, though a guest that starts there has to get out of it first. The guest may take a host atom's site while that atom stays beside it (within 3.3 Å for the lowest form, unless the path has a lower one, and about 4.7 Å on the way, or 0.3 Å more in the larger cell). It leaves out the energy to form the defect, and any trapping at others.", "method": "Plane-wave PAW DFT in our DFT code, on the host's r²SCAN lattice, with the supercell fixed and all atoms free. Forms were relaxed from many starts and joined by climbing-image elastic bands, in r²SCAN at 420 eV, in 96 sites with one mean-value k-point. The search then went on from its low forms and hops in 324 sites with the Γ point. In all it took 134 relaxations and 104 bands in r²SCAN. r²SCAN's barrier is from single points on the deciding structures, at 520 eV with one mean-value k-point. HSE06's adds to each of those the change from r²SCAN to HSE06 in the 96-site cell, where both relaxed the forms and the bands. HSE06 had no search of its own. The barrier has no spin polarisation. Single points at 420 eV, with the searches' k-points, then tested the lowest form and the highest saddle against r²SCAN's triplet and, if that lay under 2.5 eV above, against a start with opposite spins. Warnings about magnetism can come from those. A charged cell has a uniform background, and no correction, which would nearly cancel in a barrier. There is no zero-point, thermal, spin–orbit or added dispersion term.", "known_errors": "Against measured barriers of interstitials, r²SCAN missed 13 in covalent semiconductors, mostly silicon, by 0.11 eV on average (at worst 0.75 too low); 5 of H, Li and He in TiO₂, SnO₂ and In₂O₃ by 0.42 eV on average (at worst 1.15 too low); and 10 loosely measured ones, most in nitrides, by 0.43 eV on average (at worst 1.15 too low). HSE06 did about as well. None was of a halogen or in HfO₂, ZrO₂ or Al₂O₃, and a measured barrier can include trapping or be along a harder direction. The search can miss a lower form or path. A second one, with other random starts and twice the effort, moved 3 of 97 barriers by over 0.1 eV. VASP, on the same structures, came within 0.02 eV of 18 r²SCAN barriers of closed-shell defects in hosts with a gap, on average, and 0.11 at worst.", "migration_barrier_eV": {"r2SCAN": 0.89, "HSE06": 0.94}, "r2SCAN_barrier_is_for_travel": "along [0 0 1]", "directions": {"about": "These are r²SCAN's as relaxed, and those by extent count from form A. Directions and planes are in the conventional cell, and stand for their equivalents, which together may span more dimensions than one path does. All but the lowest had a lighter search, and so are upper bounds.", "r2SCAN_barriers_by_extent_of_travel_eV": {"along [0 0 1]": 0.89, "in all three dimensions": 2.64}}, "path": {"about": "Structures and energies here are r²SCAN's as relaxed, before the final single points, and energies count from form A. A letter stands for all of a form's copies by symmetry, and a hop may be taken either way. Up to five of the lowest forms are listed, with those on the path. Other atoms than those named may lie well off their sites.", "forms": {"A": {"r2SCAN_energy_eV": 0.0, "is": "Pd between the sites. Nearest to the guest are 4 O at 1.95 to 2.14 Å and 1 O at 2.42 Å."}, "B": {"r2SCAN_energy_eV": 1.65, "is": "Pd between the sites. Nearest to the guest are 4 O at 1.93 to 2.18 Å and 1 Si at 2.41 Å."}}, "hops": [{"hop": 1, "between": ["A", "A"], "largest_moves": "Pd by 1.4 Å", "r2SCAN_energies_along_it_eV": [0.0, 0.26, 0.89, 0.26, 0.0], "is_the_highest": true}, {"hop": 2, "between": ["A", "A"], "largest_moves": "O by 0.4 Å, O by 0.4 Å, O by 0.3 Å and O by 0.3 Å", "r2SCAN_energies_along_it_eV": [0.0, 0.05, 0.09, 0.05, 0.0]}], "a_sequence_of_hops_that_repeats": [1, 2], "at_the_highest_saddle": "Nearest to the guest are 4 O at 2.00 to 2.09 Å and 1 Si at 2.47 Å."}, "other_spins_with_energies_over_this_lowest_form": [{"unpaired_electrons": 2, "lowest_form_eV": {"r2SCAN": 0.08, "HSE06": 0.15}, "top_of_its_path_eV": {"r2SCAN": 0.95, "HSE06": 1.06}}], "r2SCAN_as_relaxed_by_sites_in_the_supercell_eV": {"96": 0.9, "324": 0.89, "96, for the larger cell's form and saddle": 0.9}, "structures": {"about": "The cells are the host's r²SCAN ones. The atoms are those within 4.5 Å of the guest, in Å from it, as r²SCAN relaxed them. The saddle needn't lie beside the lowest form.", "space_group": "I4_1/amd (141)", "conventional_cell_ang": [[6.582, 0.0, 0.0], [0.0, 6.582, 0.0], [0.0, 0.0, 5.971]], "supercell_ang": [[-9.872, 9.872, 8.957], [9.872, -9.872, 8.957], [9.872, 9.872, -8.957]], "lowest_form": ["Pd 0.00 0.00 0.00", "O 1.93 -0.24 0.17", "O -1.95 -0.19 -0.33", "O -0.44 -1.37 1.48", "O 0.38 1.71 -1.22", "O -0.47 2.10 1.09", "Si 1.73 -1.56 -0.91", "Si -1.87 -1.54 0.65", "O 0.46 -1.53 -1.95", "Hf 1.72 2.02 0.71", "Hf -1.81 2.02 -0.85", "O 1.60 0.67 2.51", "Hf 1.71 -1.47 2.18", "O 1.68 -2.66 0.25", "O -1.77 -2.65 -0.49", "O -1.68 0.65 -2.70", "Hf -1.71 -1.47 -2.42", "Si -1.70 1.94 2.15", "Si 1.63 1.83 -2.33", "O -1.67 0.65 3.15", "O 2.82 1.93 -1.24", "O -2.91 1.94 1.06", "O -2.93 -1.52 1.81", "O 1.65 0.61 -3.39", "O 2.90 -1.52 -1.99", "O 0.39 -1.41 3.99", "O 1.61 3.99 0.23", "Hf -1.73 -1.39 3.70", "O 3.73 1.91 1.08", "O 3.72 -1.44 1.74", "O 1.66 3.11 2.58", "O -1.71 4.01 -0.45", "Si 1.61 1.86 3.63", "O -3.80 1.90 -1.27", "O -3.76 -1.41 -1.93", "Hf 1.64 -1.45 -3.88", "O -1.68 3.09 -2.74"], "highest_saddle": ["Pd 0.00 0.00 0.00", "O -0.32 -1.77 -0.87", "O -1.77 -0.32 0.87", "O -0.27 2.04 -0.40", "O 2.04 -0.27 0.40", "Si -1.74 -1.74 0.00", "O 0.59 1.78 1.88", "O 1.78 0.59 -1.88", "Hf 1.95 1.95 0.00", "Si -1.53 1.86 -1.50", "Si 1.86 -1.53 1.50", "O 0.55 -1.46 2.47", "O -1.46 0.55 -2.47", "Hf -1.57 1.93 1.54", "Hf 1.93 -1.57 -1.54", "O -2.71 1.88 -0.40", "O 1.88 -2.71 0.40", "O -2.78 -1.66 -1.19", "O -1.66 -2.78 1.19", "O -1.49 0.58 3.33", "O 0.58 -1.49 -3.33", "Hf -1.52 -1.54 3.05", "Hf -1.54 -1.52 -3.05", "Si 1.80 1.80 2.98", "Si 1.80 1.80 -2.98", "O 1.85 3.03 -1.91", "O 3.03 1.85 1.91", "O -1.51 3.02 -2.60", "O 3.02 -1.51 2.60", "O -1.52 3.93 1.11", "O 3.93 -1.52 -1.11", "O 1.83 3.93 0.42", "O 3.93 1.83 -0.42", "O -3.59 1.82 1.92", "O 1.82 -3.59 -1.92", "O 1.81 0.58 4.04", "O 0.58 1.81 -4.04"]}, "warnings_in_any_run_including_those_set_aside": {"cutoff_below_recommended": "The cutoff of 420 eV is below the recommended 500 eV.", "changed_orbitals": "An atom's p, d or f electrons moved to other orbitals or atoms between two SCF runs.", "neb_electronic_states": "The barrier may be based on energies from two different electronic states.", "neb_end_point": "The first end point is at least 0.128 eV higher than another geometry on the same side of the energy maximum, so the barrier from this end point is underestimated.", "lost_moment": "An atom or the cell lost its initial magnetic moment.", "changed_spin": "The magnetic moment of an atom or the cell changed by 0.1 Bohr magnetons between two SCF runs."}, "run_times": ["a first look at one charge, with several r²SCAN relaxations side by side, in our DFT code (97 atoms): 403 s on 16 vCPUs (AMD EPYC).", "a stretch of the search, which is many r²SCAN relaxations and elastic bands, in our DFT code, 6 runs (97 to 325 atoms): 435 to 7,317 s each on 16 vCPUs (AMD EPYC).", "r²SCAN single point, in our DFT code, 6 runs (97 atoms): 11 to 45 s each on 16 vCPUs (AMD EPYC).", "r²SCAN single point, at the higher cutoff and on the finer mesh, in our DFT code, 4 runs (325 atoms): 189 to 379 s each on 16 vCPUs (AMD EPYC).", "relaxations in r²SCAN and then in HSE06, in our DFT code, 2 runs (97 atoms): 151 to 249 s each on 16 vCPUs (AMD EPYC).", "elastic bands in r²SCAN and then in HSE06, with their ends' relaxations, in our DFT code, 2 runs (97 atoms): 432 to 935 s each on 16 vCPUs (AMD EPYC).", "HSE06 single point, in our DFT code, 2 runs (97 atoms): 84 to 152 s each on 16 vCPUs (AMD EPYC).", "r²SCAN single points that test a closed shell against spin-polarised states, in our DFT code (325 atoms): 611 s on 16 vCPUs (AMD EPYC).", "r²SCAN and HSE06 single points that test a closed shell against spin-polarised states, in our DFT code, 2 runs (97 atoms): 436 to 543 s each on 16 vCPUs (AMD EPYC).", "a stretch of the search, which is many r²SCAN relaxations and elastic bands, in our DFT code (325 atoms): 4,493 s on 32 vCPUs (AMD EPYC)."]}